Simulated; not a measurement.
{"formula": "SrYAl3O7", "space_group": "Cmm2", "property": "dielectric response", "method": {"name": "r²SCAN perturbation theory, at 0 K", "program": "dft", "known_error": "In our tests against measurements, in r²SCAN, electronic permittivities of main-group and closed-shell compounds were typically 4% too high (65 crystals), and static ones under 20 were 4% off (85, mostly measured at room temperature)."}, "notes": ["The indices and the reflectance, at normal incidence, hold well below the gap and above the vibrations, and the polarisability is by Clausius and Mossotti's relation. A single permittivity is a mean over directions, and the single index and the reflectance follow from the mean electronic permittivity. The principal indices are listed lowest first, and the birefringence is their spread.", "Tensors have x along a and y in the plane of a and b, and a Born tensor is that of the atom at its site's listed position, with a row for each direction of the field. An element's sites are numbered in the structure's order.", "The listed frequencies are harmonic, at Γ and transverse, with each degenerate set given once. Stability away from Γ wasn't calculated.", "The static permittivity is for a cell that keeps its shape, so it leaves out any part from a piezoelectric strain.", "The remaining notes are on the crystal's structure and ground state.", "The gap in r²SCAN is typically 20 to 30% too narrow, by our tests."], "structure": {"cell": {"a": 10.906, "b": 11.109, "c": 5.118}, "sites": [["Sr", "4e", 0, 0.1611, 0], ["Y", "4d", 0.3405, 0, 0.0268], ["Al", "4c", 0.25, 0.25, 0.4998], ["Al", "4d", 0.1498, 0, 0.47], ["Al", "4e", 0, 0.3601, 0.5496], ["O", "2a", 0, 0, 0.3583], ["O", "2b", 0, 0.5, 0.7127], ["O", "4d", 0.1628, 0, 0.8054], ["O", "4e", 0, 0.3746, 0.2106], ["O", "8f", 0.1257, 0.2897, 0.6952], ["O", "8f", 0.2203, 0.122, 0.3034]], "relaxed_in": "r²SCAN", "starting_structure": "a calculated one from the Materials Project"}, "values": {"static_permittivity": 10.3, "electronic_permittivity": 3.05, "ionic_permittivity": 7.28, "refractive_index": 1.75, "principal_refractive_indices": [1.734, 1.742, 1.762], "birefringence": 0.028, "reflectance_below_the_gap": 0.074, "electronic_polarisability_Å3_per_formula_unit": 15.0, "static_permittivity_tensor": [[11.3, 0, 0], [0, 11.7, 0], [0, 0, 7.91]], "electronic_permittivity_tensor": [[3.11, 0, 0], [0, 3.01, 0], [0, 0, 3.04]], "born_charges_e": [{"site": "Sr", "mean": 2.47, "tensor": [[2.39, 0, 0], [0, 2.66, -0.18], [0, -0.21, 2.36]]}, {"site": "Y", "mean": 3.64, "tensor": [[4.25, 0, -0.02], [0, 3.05, 0], [0.04, 0, 3.62]]}, {"site": "Al1", "mean": 2.64, "tensor": [[2.57, -0.29, 0], [-0.16, 2.97, 0], [0, 0, 2.37]]}, {"site": "Al2", "mean": 2.48, "tensor": [[2.49, 0, 0.1], [0, 2.31, 0], [-0.02, 0, 2.62]]}, {"site": "Al3", "mean": 2.43, "tensor": [[2.39, 0, 0], [0, 2.25, -0.17], [0, 0.02, 2.65]]}, {"site": "O1", "mean": -1.97, "tensor": [[-2.5, 0, 0], [0, -1.58, 0], [0, 0, -1.83]]}, {"site": "O2", "mean": -2.01, "tensor": [[-1.83, 0, 0], [0, -2.04, 0], [0, 0, -2.15]]}, {"site": "O3", "mean": -2.04, "tensor": [[-2.32, 0, -0.32], [0, -1.57, 0], [-0.35, 0, -2.25]]}, {"site": "O4", "mean": -2.02, "tensor": [[-1.99, 0, 0], [0, -1.92, 0.2], [0, 0.25, -2.16]]}, {"site": "O5", "mean": -1.87, "tensor": [[-2.02, 0.2, 0.19], [0.17, -1.83, 0.04], [0.21, -0.03, -1.77]]}, {"site": "O6", "mean": -1.93, "tensor": [[-1.79, 0.04, 0.2], [0.03, -2.14, -0.29], [0.19, -0.31, -1.85]]}], "infrared_active_frequencies_cm-1": [59, 100, 122, 129, 130, 142, 168, 174, 182, 187, 188, 198, 215, 220, 231, 250, 253, 261, 273, 288, 290, 304, 313, 328, 330, 353, 363, 366, 374, 391, 418, 433, 434, 487, 497, 508, 583, 611, 615, 617, 621, 642, 687, 693, 740, 754, 760, 779, 792, 809, 810, 824, 830, 879, 905, 947], "permittivity_that_each_adds": [0.06, 0.0, 1.62, 0.0, 0.97, 0.08, 0.01, 0.01, 0.35, 0.03, 0.62, 0.04, 0.17, 0.26, 0.07, 0.35, 0.03, 0.09, 0.01, 0.15, 0.2, 0.14, 0.08, 0.0, 0.0, 0.0, 0.27, 0.02, 0.46, 0.26, 0.04, 0.01, 0.0, 0.0, 0.01, 0.02, 0.02, 0.03, 0.02, 0.04, 0.03, 0.0, 0.03, 0.0, 0.15, 0.0, 0.16, 0.02, 0.12, 0.04, 0.07, 0.01, 0.09, 0.0, 0.0, 0.03], "other_optical_frequencies_cm-1": [49, 84, 190, 209, 242, 262, 309, 386, 398, 567, 655, 776, 875], "highest_polar_longitudinal_frequency_cm-1": 976}, "ground_state": {"method": "r²SCAN", "program": "dft", "energy_above_hull_meV_per_atom": 18, "magnetic_order": "none"}, "notes_on_the_results": {"notes": ["Of the 7.28 that the ions add to the mean permittivity, 1.62 comes from the vibration at 122 cm⁻¹ (kinetic energy 44% O, 31% Y, 14% Al and 11% Sr), 0.97 from that at 130 cm⁻¹ (71% Sr and 16% O) and 0.62 from that at 188 cm⁻¹ (49% O, 26% Y and 17% Sr). The polar vibrations' mean frequency, weighted by what each adds and taken over inverse squares, is 175 cm⁻¹. That leaves out those under 122 cm⁻¹, which together add only 0.06.", "The lowest optical vibration's kinetic energy is 65% Y and 30% O, and the highest one's 78% O and 22% Al."]}, "run_times": {"this_property": ["r²SCAN DFPT Γ-point phonons, permittivity and Born charges with their ground state (24 atoms, 32 k-points, further k-points of its own for the field's response): 40 s on 16 vCPUs (AMD EPYC)."]}}